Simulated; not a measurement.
{"formula": "TlSnBr2F", "space_group": "P2_1/m", "property": "Bader charges", "method": {"name": "r²SCAN+rVV10, with Bader's analysis of the density", "program": "our DFT code", "known_error": "In our tests on over 100 crystals, our DFT code's and VASP's mean charges of an element differed by 0.01 e in the median, and by about 0.3 e at most, in perchlorates, where our DFT code's match a calculation with all the electrons."}, "notes": ["A Bader charge is not an oxidation state: in a salt it's usually smaller, and in an alloy it also counts how the atoms share the space.", "Our own script averages the atoms' charges, and gives any maximum of the density on a bond between two like atoms of a non-metal or metalloid to those atoms.", "The values leave out spin–orbit coupling.", "The remaining notes are on the crystal's structure and ground state.", "Without spin–orbit coupling, the gap in r²SCAN+rVV10 of a halide of Tl or Pb is typically about 10% too narrow.", "With spin–orbit coupling a gap in r²SCAN+rVV10 is usually too narrow, so it needn't be nearer the real one than the gap without."], "values": {"mean_charges_e": {"Tl": 0.78, "Sn": 1.28, "Br": -0.63, "F": -0.79}, "mean_basin_volumes_Å3": {"Tl": 29.4, "Sn": 22.2, "Br": 35.0, "F": 15.1}}, "structure": {"cell": {"a": 8.053, "b": 4.293, "c": 8.325, "beta": 108.12}, "sites": [["Tl", "2e", 0.1653, 0.25, 0.3698], ["Sn", "2e", 0.6403, 0.25, 0.1667], ["Br", "2e", 0.1343, 0.25, 0.8892], ["Br", "2e", 0.5376, 0.25, 0.6971], ["F", "2e", 0.8155, 0.25, 0.4059]], "relaxed_in": "r²SCAN+rVV10", "starting_structure": "a calculated one from the Alexandria database"}, "ground_state": {"method": "r²SCAN+rVV10", "program": "our DFT code", "energy_above_hull_meV_per_atom": 24, "magnetic_order": "none"}, "run_times": {"this_property": ["Our DFT code, r²SCAN+rVV10 single point with Bader charges (10 atoms, 144 k-points): 10 s on 16 vCPUs (Intel Xeon)."]}}